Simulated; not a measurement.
{"formula": "MgBeSn2P4", "space_group": "I-4", "property": "point defect", "of": {"defect": "O on P's site"}, "method": {"name": "r²SCAN supercell at one k-point, searched from several starting structures in PBEsol, corrected for its size, and set against HSE06's band edges", "program": "VASP 6.6.1, with our DFT code for the band edges and the permittivity, and pydefect 0.10.1 for the correction", "known_error": "Twenty donors' levels were 0.15 eV from measured ones on average, but the seven deeper than 0.1 eV were 0.4 off and the worst 1.4; formation energies were 0.5 eV off for Schottky and Frenkel pairs, nearly all in halides, and a like calculation of neutral oxygen vacancies was 0.8 eV off."}, "notes": ["Charges from +1 to −1 were calculated, in a supercell of 48 atoms whose images lie 10.5 Å apart. There, at one mean-value k-point, away from Γ, VASP relaxed nine defect structures with PBEsol, and then, with r²SCAN, the best at each charge that the defect held. A relaxation stops, often at its first step in the second functional, once it is predicted to gain under 4 meV more in the first or 8 meV in the second, and that gain is counted. One that runs out of steps may have up to 50 meV left. The size correction (after Kumagai and Oba) uses a static permittivity of 11.4 to 11.7 by axis.", "O₂ is taken as no richer than at 1000 K and 1 bar, and all else is at 0 K.", "Only the nearest neighbours are listed, so longer bonds may be left out.", "The remaining notes are on the crystal's structure and ground state.", "The gap in r²SCAN is typically 20 to 30% too narrow, by our tests."], "structure": {"cell": {"a": 5.613, "c": 11.34}, "sites": [["Mg", "2a", 0, 0, 0], ["Be", "2c", 0, 0.5, 0.25], ["Sn", "2b", 0, 0, 0.5], ["Sn", "2d", 0, 0.5, 0.75], ["P", "8g", 0.2251, 0.2739, 0.1346]], "relaxed_in": "r²SCAN", "starting_structure": "a calculated one from the Open Quantum Materials Database"}, "values": {"host_band_gap_eV": 1.88, "stable_charges": [1, 0, -1], "transition_levels": [{"charges": "+1/0", "above_valence_band_eV": 0.53, "below_conduction_band_eV": 1.35}, {"charges": "0/-1", "above_valence_band_eV": 0.88, "below_conduction_band_eV": 1.0}], "formation_energy_with_fermi_level_at_valence_band_top_eV": {"+1": 2.48, "0": 3.0, "-1": 3.88}, "formation_energy_with_fermi_level_in_mid_gap_eV": 2.94, "growth_for_these_energies": {"favours_the_defect": "most", "chemical_potentials_from_elements_at_0_K_eV": {"O": -5.09, "P": -0.17}, "in_equilibrium_with": ["the phases into which the crystal would decompose, in its place", "elemental Sn", "solid BeP₂ from the Materials Project", "solid MgSnP₂ from the Materials Project", "solid BeO from the Materials Project", "solid MgP₄ from the Materials Project"]}, "unpaired_electrons": {"+1": 0, "0": 1, "-1": 0}, "capture_of_a_carrier": {"charge_before": 0, "captures": "electron", "zero_phonon_line_eV": 1.0, "relaxation_energy_eV": 0.48, "mean_phonon_energy_meV": 28, "huang_rhys_factor": 16.8, "classical_barrier_to_nonradiative_capture_eV": 0.14, "emission_peak_if_radiative_eV": 0.52, "emission_width_at_300_K_eV": 0.39}}, "ground_state": {"method": "r²SCAN", "program": "our DFT code", "energy_above_hull_meV_per_atom": 30, "magnetic_order": "none"}, "notes_on_the_results": {"notes": ["Aligned by the mean electrostatic potential, HSE06's valence-band top lies 0.28 eV below r²SCAN's, and its conduction-band bottom 0.14 eV above r²SCAN's, whose gap is 1.46 eV with the supercell's settings. These values leave out spin–orbit coupling, which narrows the ground state's gap by 0.02 eV. Unless it is said below, a deep level stays put while those edges move, so its depth changes by that edge's shift.", "At a charge of +1, it has 1 Be at 1.63 Å, 1 Mg at 2.03 Å and 1 Sn at 2.13 Å, where P had 1 Be at 2.22 Å, 1 Mg at 2.51 Å and 2 Sn at 2.51 to 2.54 Å (of which 1 Sn is now 3.50 Å away), and lies 0.5 Å off the site. At a charge of 0, with one unpaired electron and 46% of the atoms' spin on one Sn, it has 1 Be at 1.62 Å, 1 Mg at 2.03 Å and 1 Sn at 2.12 Å, where P had 1 Be at 2.22 Å, 1 Mg at 2.51 Å and 2 Sn at 2.51 to 2.54 Å (of which 1 Sn is now 3.25 Å away), and lies 0.6 Å off the site. At a charge of −1, it has 1 Be at 1.60 Å, 1 Mg at 2.02 Å and 1 Sn at 2.10 Å, where P had 1 Be at 2.22 Å, 1 Mg at 2.51 Å and 2 Sn at 2.51 to 2.54 Å (of which 1 Sn is now 3.17 Å away), and lies 0.8 Å off the site.", "These energies put the crystal 30 meV per atom above its competing phases of other formulas, which is within the functional's error, so it is taken as level with them, which narrows the chemical potentials' range or fixes them.", "At a charge of 0 the defect can capture an electron from the conduction-band bottom, which frees 1.00 eV. The atoms then move, by 3.7 amu^½ Å in mass-weighted distance, and give 0.48 eV to phonons, so the emission peaks at 0.52 eV. Of that relaxation, 0.05 eV is the correction for the cell's size, mostly for the ions' polarisation beyond it. The motion and its forces are only those within the cell. By the forces that set off that motion, the phonons' mean energy is 28 meV, and so the Huang–Rhys factor is 17. That makes the band 0.27 eV wide at half its height in the cold, and 0.39 eV at 300 K. The two states' parabolas cross 0.14 eV up, which is the classical barrier to capture without light. Any error in HSE06's gap passes into these energies. Stiff modes rule the phonons' mean energy, so the Huang–Rhys factor is a lower bound. In our tests in GaN, this method's emission peaks were 0.15 to 0.9 eV too low."]}, "run_times": {"this_property": ["Our DFT code, r²SCAN single point (8 atoms, 4×4×4 k-mesh): 4 s on 4 vCPUs (AMD EPYC).", "Our DFT code, HSE06 single point with band energies (8 atoms, 75 k-points, bands at 3 k-points): 85 s on 16 vCPUs (Intel Xeon).", "Our DFT code, r²SCAN single point with band energies (8 atoms, 5×5×5 k-mesh, bands at 4 k-points): 6 s on 4 vCPUs (Intel Xeon 6975P-C).", "Our DFT code, r²SCAN DFPT Γ-point phonons, permittivity and Born charges with their ground state (8 atoms, 75 k-points, further k-points of its own for the field's response): 62 s on 4 vCPUs (Intel Xeon Platinum 8488C).", "pydefect, finite-size charge corrections, 10 runs: 2 to 3 s each on 4 vCPUs, summing to 22 s.", "Its runs, timed or not, include those on the perfect crystal, and any on an element, but not those behind its hull of competing phases."]}}